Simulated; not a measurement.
{"formula": "Mn2Pt9In", "space_group": "P4/mmm", "property": "Bader charges", "method": {"name": "r²SCAN, with Bader's analysis of the density", "program": "our DFT code", "known_error": "In our tests on over 100 crystals, our DFT code's and VASP's mean charges of an element differed by 0.01 e in the median, and by about 0.3 e at most, in perchlorates, where our DFT code's match a calculation with all the electrons."}, "notes": ["Sites are numbered by element in the order of the structure's list, and are given only where an element's atoms differ by 0.05 e or more.", "A Bader charge is not an oxidation state: in a salt it's usually smaller, and in an alloy it also counts how the atoms share the space.", "Our own script averages the atoms' charges, and gives any maximum of the density on a bond between two like atoms of a non-metal or metalloid to those atoms.", "Electrons between the atoms, as in an electride, count as an atom's unless the density has a maximum there.", "The values leave out spin–orbit coupling.", "The remaining notes are on the crystal's structure and ground state.", "r²SCAN can give a metal moments that are too large, or that the real one lacks, and can choose the wrong order."], "structure": {"cell": {"a": 3.946, "c": 11.839}, "sites": [["Mn", "2g", 0, 0, 0.3359], ["Pt", "1c", 0.5, 0.5, 0], ["Pt", "2e", 0, 0.5, 0.5], ["Pt", "2h", 0.5, 0.5, 0.3365], ["Pt", "4i", 0, 0.5, 0.1741], ["In", "1a", 0, 0, 0]], "relaxed_in": "r²SCAN", "starting_structure": "a calculated one from the Alexandria database"}, "values": {"mean_charges_e": {"Mn": 1.13, "Pt": -0.38, "In": 1.14}, "charges_of_unlike_sites_e": {"Pt1": -0.44, "Pt2": -0.38, "Pt3": -0.34, "Pt4": -0.38}, "mean_basin_volumes_Å3": {"Mn": 9.6, "Pt": 16.9, "In": 12.7}}, "ground_state": {"method": "r²SCAN", "program": "our DFT code", "energy_above_hull_meV_per_atom": 4, "magnetic_order": "ferromagnetic"}, "run_times": {"this_property": ["Our DFT code, r²SCAN single point with Bader charges (12 atoms, 648 k-points, spin-polarised): 35 s on 16 vCPUs (AMD EPYC)."]}}